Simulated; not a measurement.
{"material": "amorphous Hf₆₀W₄₀ oxide", "nominal_atomic_percent": {"Hf": 17.65, "O": 70.59, "W": 11.76}, "how_its_cells_were_made": "The learned potential PET-MAD-S 1.6 cooled 6 melts of about 102 atoms (starting temperature 4400 to 4500 K) at 96 to 99 K/ps, with its pressure corrected to DFT's, to 45% of their starting temperature, and then to 300 K in a few ps. VASP, in r²SCAN+rVV10 without spin, then relaxed each glass's atoms and volume at 0 K. Springs kept the hot anions from pairing. So fast a quench leaves more disorder than a real glass has, and the composition may really crystallise or unmix.", "cell": "Number 5 of 6. One cell's values scatter about the glass's.", "atoms_in_the_cell": {"Hf": 18, "O": 72, "W": 12}, "structure": {"method": "A learned potential's quench, last relaxed in r²SCAN+rVV10 by our DFT code.", "cubic_cell_side_angstrom": 11.409, "positions_angstrom": {"Hf": [[10.16, 5.71, 11.13], [1.75, 7.53, 5.22], [8.46, 7.46, 1.77], [8.41, 0.62, 10.14], [1.63, 7.46, 1.47], [3.76, 9.7, 0.61], [9.23, 9.06, 9.84], [10.94, 1.64, 3.71], [2.76, 1.1, 11.29], [4.88, 0.35, 8.89], [7.19, 10.25, 1.97], [6.0, 3.12, 6.65], [4.14, 9.29, 6.59], [4.94, 8.43, 3.4], [0.43, 10.32, 11.4], [10.89, 5.53, 2.9], [1.86, 9.13, 8.97], [3.03, 3.05, 8.0]], "O": [[0.34, 5.98, 0.98], [1.72, 1.72, 7.1], [0.73, 9.01, 4.31], [6.5, 3.88, 8.43], [7.76, 10.34, 9.43], [0.1, 3.54, 2.65], [8.52, 5.01, 10.1], [4.34, 11.14, 10.78], [2.26, 10.98, 1.11], [4.84, 8.36, 10.85], [11.34, 9.07, 9.77], [4.6, 1.86, 7.43], [6.57, 2.68, 2.43], [1.48, 1.17, 4.35], [9.52, 7.61, 11.35], [8.25, 11.23, 6.37], [3.41, 8.2, 2.1], [2.26, 8.41, 7.02], [9.79, 10.7, 11.04], [4.52, 1.78, 0.85], [9.3, 5.52, 1.57], [6.89, 8.22, 2.83], [3.31, 1.69, 9.45], [9.45, 5.07, 4.4], [6.06, 1.43, 5.34], [5.37, 6.1, 9.86], [9.86, 4.61, 7.16], [10.84, 0.47, 5.63], [2.08, 8.68, 11.19], [3.75, 9.91, 8.49], [0.22, 6.64, 6.39], [6.13, 3.67, 11.13], [7.61, 7.65, 9.38], [1.18, 6.57, 3.36], [7.33, 8.91, 0.3], [3.05, 6.11, 0.42], [5.02, 7.27, 6.72], [8.03, 2.96, 6.43], [7.09, 0.38, 0.71], [2.87, 5.81, 5.44], [5.17, 10.05, 2.07], [7.35, 11.07, 3.8], [9.07, 9.46, 2.17], [8.78, 2.42, 9.06], [9.06, 2.32, 4.07], [8.12, 2.4, 11.38], [6.46, 1.31, 9.62], [9.86, 0.17, 8.39], [6.93, 6.41, 0.64], [1.75, 10.9, 9.93], [10.88, 3.75, 11.04], [0.54, 1.13, 11.22], [1.28, 4.28, 7.71], [0.56, 10.4, 7.13], [6.12, 4.7, 5.44], [9.72, 9.56, 5.05], [0.29, 8.97, 1.64], [5.57, 9.69, 4.98], [3.43, 8.48, 4.78], [10.02, 7.43, 3.17], [11.08, 3.04, 5.43], [2.63, 7.06, 9.18], [11.07, 6.16, 9.26], [10.41, 1.6, 1.72], [10.9, 11.08, 3.14], [5.02, 6.47, 3.99], [4.22, 4.31, 6.93], [2.01, 2.8, 0.92], [9.63, 9.02, 7.71], [2.94, 10.9, 5.95], [5.68, 10.78, 7.13], [3.12, 4.31, 9.65]], "W": [[10.54, 9.36, 3.48], [6.67, 11.19, 5.5], [7.58, 3.52, 9.84], [3.58, 5.95, 10.16], [10.04, 10.59, 6.96], [1.4, 0.4, 5.98], [9.37, 3.55, 5.37], [6.47, 7.53, 10.74], [0.2, 2.65, 0.83], [6.28, 2.15, 0.85], [4.68, 5.86, 5.66], [11.34, 5.42, 7.65]]}}, "density": {"method": "The volume that VASP's r²SCAN+rVV10 gave after the learned potential's quench.", "known_error": "It was 4% from the measured density (root mean square) in 45 oxide glasses and dense films.", "g_per_cm3": 7.35}, "thermal_conductivity": {"method": "Calculated by the harmonic theory of Allen and Feldman, in r²SCAN+rVV10 without spin, by our plane-wave PAW DFT code. That relaxed the cell's atoms again at its volume, to 0.003 eV/Å, and found its force constants by perturbation theory, at 500 eV and Γ. They were interpolated to 4×4×4 wavevectors, with the long-ranged forces of the Born charges. A mode's diffusivity sums its couplings to the others by the heat flux, and we gave that sum's delta function a Gaussian's standard deviation of 1.1 meV, which is four spacings of the lower half of the modes. The modes have Bose–Einstein statistics, and the structure is frozen at every temperature. Anharmonicity, the long free paths of sound waves, any electrons' heat and a film's interfaces are left out.", "known_error": "It usually reads low, and it failed its check on films. For about 55 bulk oxide glasses at room temperature, it gave a median 0.8 of the measured value, and 0.65 to 1.1 for eight in ten. About a quarter of those were measured as diffusivities, which we multiplied by our own heat capacities. For 19 oxide and nitride films the median was 0.8 too, but that range was 0.5 to 1.6, and it predicted the changes between one laboratory's films no better than assuming none. In–Zn and In–Ga–Zn oxides read 0.45 to 0.75, and no oxide of Hf or Zr could be checked. Other temperatures are nearly unchecked, and the cold values can be much lower still, as Si₃N₄'s was at 100 K.", "at_300_k_w_per_m_k": 0.533, "along_x_y_and_z_at_300_k_w_per_m_k": [0.543, 0.539, 0.517], "by_temperature_w_per_m_k": {"100 K": 0.276, "150 K": 0.368, "200 K": 0.439, "250 K": 0.492, "300 K": 0.533, "400 K": 0.586, "500 K": 0.618, "600 K": 0.638}}, "dielectric_response": {"method": "Perturbation theory in r²SCAN+rVV10 by our DFT code, on a shifted 2×2×2 mesh, with the ions' part from the harmonic modes at Γ. One soft mode can dominate that part in a cell.", "known_error": "These weren't themselves checked against measurements. In 356 oxide cells both constants were a median 2% above those of a method in VASP, whose static constant erred by about 25% against measured oxides. That one was 1.6 to 1.8 times too high for five of nine films with much La or Zr, and only 0.4 to 0.6 of the four highest measured constants, those of Nb₂O₅, SrTa₂O₆, LaLuO₃ and a bismuth borate.", "electronic_dielectric_constant": 3.84, "static_dielectric_constant": 13.2, "mean_born_charges_e": {"Hf": 5.19, "O": -2.19, "W": 5.39}}, "run_times": ["r²SCAN+rVV10 relaxation, perturbation theory with a field and Allen–Feldman sums in our DFT code (102 atoms): 1,010 s on 16 vCPUs (AMD EPYC)."]}